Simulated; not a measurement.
{"series": "AlH(CH3)2* → Al(CH3)2* + H* on IrAl(110)", "what_changes": "the layer that covers the face", "about": "These values are gathered from the members' own records, and the series may have further members that aren't given here. A pair of members is compared in the methods that have both. The methods disagree on it if two put it in opposite orders, each by more than any stated margin, and it's otherwise too close to tell if one is within that margin. Signs are counted likewise. A percentage is null where the mean size is within the margin. Agreement between methods doesn't show that they're right.", "quantities": [{"quantity": "the top above the free molecule, in eV", "methods_and_checks": ["Plane-wave PAW DFT. rev-vdW-DF2 made the structures and vibrations, from starts that learned potentials proposed, and r²SCAN+rVV10, optB88-vdW and RPBE are single points on those structures. optB88-vdW is close kin to rev-vdW-DF2, so their agreement shows little. RPBE has no dispersion, so it binds large fragments too weakly, to the slab and to each other. A star marks what is adsorbed. Energies are electronic, with no zero-point energy unless they say so. PET-MAD ran with D3 dispersion. A covered cell keeps its whole layer, and no barrier to getting through that is counted. Against 15 barriers of small molecules on Ru, Rh, Ir and NiAl, derived from measurements (three are those of functionals that match molecular beams, one of them RPBE), the mean absolute error was 0.41 eV (46% of the mean size) in rev-vdW-DF2, 0.50 (55%) in r²SCAN+rVV10, 0.35 (39%) in optB88-vdW and 0.16 (18%) in RPBE. On average rev-vdW-DF2 put the 7 from the gas 0.56 eV (77%) too low, the 5 splittings on the surface 0.29 eV (31%) too low and the 3 recombinations 0.28 eV (22%) too high. In rev-vdW-DF2, 29 differences between them of over 0.2 eV (0.87 on average) were 58% off, and 86% had the right sign. So rev-vdW-DF2 missed our pass mark (0.2 eV and 25%, with differences under 50% off and 85% right in sign). RPBE met it. Trends between faces are barely tested. No measured case had a halogen, a precursor or a large ligand, or was on Mo or a silicide. That check is of clean faces. Among spectators only two values were checked, water's binding among O on Ru and CO's barrier to burning among O on Rh (with 0.44 of a layer, against the measured 0.5), and the mean absolute error was 0.18 eV (20% of the mean size) in rev-vdW-DF2, 0.33 (37%) in r²SCAN+rVV10, 0.18 (21%) in optB88-vdW and 0.27 (30%) in RPBE. These are too few for a pass."], "members": [{"member": "none", "note": "The Al–H distance is already 2.11 Å in the minimum before this saddle, which is past what counts as a bond. ", "rev-vdW-DF2": -2.55, "r²SCAN+rVV10": -2.89, "optB88-vdW": -2.45, "RPBE": -1.82}, {"member": "CH2CHCH2*, 3 in the cell, or 2.9 a nm²", "note": "The Al–H distance is already 2.04 Å in the minimum before this saddle, which is past what counts as a bond. Its own record lists doubts.", "r²SCAN+rVV10": -2.02, "optB88-vdW": -1.6, "RPBE": -0.34}, {"member": "PF3*, 3 in the cell, or 2.9 a nm²", "note": "On the lowest proposed path DFT found no saddle, and its start relaxed straight to the products. Its own record lists doubts.", "rev-vdW-DF2": -2.49, "r²SCAN+rVV10": -2.96, "optB88-vdW": -2.49, "RPBE": -1.26}, {"member": "Al*, 4 in the cell, or 3.9 a nm²", "note": "In DFT a rough band between a minimum of the reactants and one of the products showed no saddle above both, so the top is the highest minimum on it. Its own record lists doubts.", "rev-vdW-DF2": -1.47, "r²SCAN+rVV10": -1.68, "optB88-vdW": -1.54, "RPBE": -1.33}, {"member": "CH3*, 8 in the cell, or 7.8 a nm²", "note": "Its own record lists doubts. ", "rev-vdW-DF2": 0.32, "r²SCAN+rVV10": -0.21, "optB88-vdW": 0.47, "RPBE": 1.94}, {"member": "Cl*, 8 in the cell, or 7.8 a nm²", "note": "The saddle's mode hardly changes the reacting Al–H distance, so it's mainly another motion, such as a turn, a slide or an approach to the slab. Its own record lists doubts. ", "rev-vdW-DF2": -1.65, "r²SCAN+rVV10": -2.11, "RPBE": -0.46}, {"member": "F*, 10 in the cell, or 9.8 a nm²", "note": "Its own record lists doubts. ", "rev-vdW-DF2": -3.77, "r²SCAN+rVV10": -4.32, "optB88-vdW": -3.59, "RPBE": -2.73}, {"member": "Ir*, 16 in the cell, or 15.6 a nm²", "note": "Its own record lists doubts.", "rev-vdW-DF2": -2.92, "r²SCAN+rVV10": -3.26, "optB88-vdW": -2.86, "RPBE": -1.98}]}]}